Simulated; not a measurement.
{"formula": "YSc2Se4", "space_group": "Cmcm", "property": "optical response and colour of a metal", "method": {"name": "r²SCAN", "program": "dft", "known_error": "In our tests on 21 metals, its reflectance near 633 nm missed the measured one by 4 percentage points in the median, but by 19 to 28 in copper, TiN and AuAl₂, and in an earlier test by 38 in VN."}, "notes": ["The spectrum is that of independent particles, without local fields or spin–orbit coupling. The free electrons' damping isn't calculated, but taken as 0.1 eV. The transitions between bands are smeared by 0.1 eV, and their lifetimes, which would smooth peaks and dips, are left out.", "A reflectance is a flat surface's at normal incidence, and the colour is that of its mirror reflection in daylight. They and ε are means over polarisations. The film is free-standing and has that mean ε, and the sunlight is AM1.5G. The sphere is far smaller than the wavelength, and a value for a range is a mean over photon energy.", "The lowest plasmon is taken as the first energy at which ε₁ rises through zero with an ε₂ under 2, or under 5 if that zero is sharp. The strongest peak of energy loss can lie far higher. Over 8 eV ε₁ often grazes zero, so the plasmon can be many eV wide, and another zero could have counted. Its energy hasn't been tested against measurement."], "caution": "The crystal's structure or ground state is in some doubt; see the notes after the results.", "values": {"unscreened_plasma_energy_of_free_electrons_eV": 2.1, "least_unscreened_plasma_energy_over_polarisations_eV": 1.37, "polarisation_of_plasmon_and_onset": "along a", "lowest_plasmon_eV": 18.1, "interband_onset_eV": null, "reflectance_percent": {"450 nm": 29, "550 nm": 21, "633 nm": 18, "650 nm": 17}, "permittivity_at_633_nm": {"ε1": 5.9, "ε2": 0.95}, "interband_ε2": {"0.5 eV": 14, "0.75 eV": 12, "1 eV": 6.4, "1.25 eV": 4.5, "1.5 eV": 2.1, "2 eV": 0.89, "3 eV": 3.7, "5 eV": 9.1}, "colour_CIELAB": {"L*": 53, "a*": 0, "b*": -13, "C*": 13}, "sunlight_absorbed_by_an_opaque_piece_percent": 73, "daylight_through_a_10_nm_film_percent": 82, "width_of_hyperbolic_range_eV": 0.17, "absorption_of_a_small_sphere_in_water_um2_per_um3": {"400 to 700 nm": 2.3, "700 to 1350 nm": 10}, "mean_interband_ε2_from_800_to_2500_nm": 7.4}, "structure": {"cell": {"a": 3.849, "b": 12.736, "c": 13.302}, "sites": [["Y", "4c", 0, 0.1239, 0.25], ["Sc", "8f", 0, 0.3719, 0.0655], ["Se", "4a", 0, 0, 0], ["Se", "4c", 0, 0.4585, 0.25], ["Se", "8f", 0, 0.2731, 0.6177]], "relaxed_in": "r²SCAN", "starting_structure": "a calculated one from the Alexandria database"}, "ground_state": {"method": "r²SCAN", "program": "dft", "energy_above_hull_meV_per_atom": 30, "magnetic_order": "none"}, "notes_on_the_results": {"notes": ["The free electrons' plasma energy is 2.10 eV (3.0 along a, 1.4 along b and 1.4 along c). The plasmon is given for light polarised along a, where the crystal conducts best. That polarisation's ε₁ first rises through zero at 1.19 eV, but with an ε₂ of 2.9 that is too damped to count as a plasmon. With such a loss a zero counts only if its width is under a fifth of its energy, and this one's width is 0.37 eV. The lowest zero that is sharp, or has little loss, is the plasmon at 18.10 eV.", "Up to 8 eV, the mean ε₂ of the transitions between bands has local peaks of 14 at 0.6 eV and 9.6 at 3.8 eV. For light polarised along a, the ε₂ of the transitions between bands is already over 1 at 0.3 eV, the lowest energy that is looked at, so no onset is given. A clear window, in which it stays under 1 just above the plasmon, is looked for only where the plasmon lies under 5 eV.", "At 633 nm, depending on the polarisation, it reflects 16% along a, 16% along b and 21% along c, a contrast of 4 points by the unrounded values.", "Between 0.5 and 5 eV, a small sphere of it in water absorbs with its most prominent peak at 1.36 eV, where its cross-section for each volume is 15 μm² per μm³ and ε is −1.6 + 4.3i for the polarisation that absorbs most. By 5 eV that cross-section has risen further, to 36. The sphere's plasmon needs ε₁ near −3.5 and a small ε₂.", "From 0.40 eV to 0.57 eV the crystal is hyperbolic: ε₁ is negative for one polarisation and positive for another, and in both larger in size than ε₂. The loss matters least at 0.48 eV, where ε is −26 + 20i along a, 16 + 13i along b and 1.1 + 18i along c. Its lower end is set by the positive ε₁, and just beyond it ε is 11 + 11i along b. Its upper end is set by the positive ε₁, and just beyond it ε is 18 + 18i along b.", "The remaining notes are on the crystal's structure and ground state.", "Another structure of this formula, one from Alexandria in space group P2/m, lies 27 meV per atom below the crystal."]}, "run_times": {"this_property": ["r²SCAN single point with independent-particle optics (14 atoms, 192 k-points, 221 bands, k·p interpolation between the k-points): 6.1 min on 4 vCPUs (Intel Xeon)."]}}